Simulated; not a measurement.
{"formula": "In2U3Se6", "space_group": "C2/m", "property": "electric field gradients and quadrupole couplings", "method": {"name": "r²SCAN+rVV10", "program": "dft", "known_error": "In our tests on 74 crystals, none a known magnet or with a U, 83 quadrupole couplings lay typically 10% from the measured ones, but small ones can be far off, and in four salts with nearly degenerate d orbitals Fe's Mössbauer splittings were mostly 1.6 to 3 times too large."}, "notes": ["The gradients are for atoms at rest. Vzz is the tensor's principal value of largest size. A coupling is the size of eQVzz/h, for the isotope's tabulated quadrupole moment Q (Stone, IAEA, INDC(NDS)-0833, 2021). A site's number counts its element's sites in the structure's order.", "Spin–orbit coupling is left out, which can move the gradients at and beside In and U. In our tests it moved some heavy elements' by next to nothing, and Bi's in Bi₂Se₃ by over half.", "The gradients are those of the magnetic state, whose order, uneven filling of the orbitals or slight distortion can give a site a gradient or an asymmetry that the structure's symmetry forbids. Where it makes a site's atoms differ, the largest is given. An NQR line leaves out the hyperfine field of that order, which would split it.", "The remaining notes are on the crystal's structure and ground state.", "A partly filled 5f shell has several states in r²SCAN, and a calculation can end in one that is up to 0.1 eV per atom above the lowest, with another gap and another ranking of the magnetic orders. In our tests, r²SCAN's volumes for metals with moments on uranium ran from 4% too small to 7% too large.", "DFT can miss strong correlation in the 5f bands of uranium, so the real states at the Fermi level may be quite different.", "r²SCAN+rVV10 can give a metal moments that are too large, or that the real one lacks, and can choose the wrong order."], "caution": "Some of these results are doubtful; see the notes after them.", "structure": {"cell": {"a": 7.181, "b": 12.454, "c": 8.043, "beta": 107.32}, "sites": [["In", "4g", 0, 0.1673, 0], ["U", "2c", 0, 0, 0.5], ["U", "4h", 0, 0.3341, 0.5], ["Se", "4i", 0.2582, 0, 0.2855], ["Se", "8j", 0.236, 0.1667, 0.7125]], "relaxed_in": "r²SCAN+rVV10", "starting_structure": "a calculated one from the Alexandria database"}, "values": {"sites": {"In": {"Vzz_1e21_V_per_m2": -1.5, "asymmetry": 0.12, "Vzz_axis": "at 48° to its shortest bond (to Se)", "isotope": "115In", "quadrupole_coupling_size_MHz": 28.0, "highest_NQR_line_MHz": 4.67}, "U1": {"Vzz_1e21_V_per_m2": null}, "U2": {"Vzz_1e21_V_per_m2": null}, "Se1": {"Vzz_1e21_V_per_m2": 4.12, "asymmetry": 0.9}, "Se2": {"Vzz_1e21_V_per_m2": -4.59, "asymmetry": 0.66}}}, "ground_state": {"method": "r²SCAN+rVV10", "program": "dft", "energy_above_hull_meV_per_atom": 95, "magnetic_order": "antiferromagnetic", "kind_of_order_is_decided_in_this_method": false}, "notes_on_the_results": {"notes": ["In 10²¹ V/m², Vzz comes out as −4.95 (asymmetry 0.80) at U1 and +6.39 (asymmetry 0.68) at U2. That isn't given as a value, since the f shell may be partly filled, and this calculation can't be relied on for which of its orbitals are filled.", "By Löwdin's projections, In's p orbital along the axis of Vzz holds 0.35 electrons, and the two across it 0.31 each on average. These counts move charge from anions to cations, so they compare only between sites with like neighbours, and to about 0.03 electron. In our tests an imbalance of under 0.2 electron followed the gradient poorly.", "At Se1 and Se2, a coarser mesh of k-points may change the gradient by up to a quarter, or by 0.04 × 10²¹ V/m² where it is small.", "Where the asymmetry is near 1, Vzz's sign and axis say little.", "The remaining notes are on the crystal's structure and ground state.", "The ground state's moments on uranium are the spins alone, without the orbital moments that spin–orbit coupling brings. The real moments on uranium, and their order, may be quite different, and in many such metals they vanish.", "The magnetic order is undecided, since the lowest states are too close to rank with confidence."]}, "run_times": {"this_property": ["r²SCAN+rVV10 single point with electric field gradients, with its SCF unconverged (22 atoms, 300 k-points, spin-polarised): 46 min on 16 vCPUs (Intel Xeon).", "r²SCAN+rVV10 single point with electric field gradients (22 atoms, 300 k-points, spin-polarised): 44 min on 32 vCPUs (Intel Xeon).", "r²SCAN+rVV10 single point with electric field gradients (22 atoms, 147 k-points, spin-polarised): 17 min on 16 vCPUs (Intel Xeon).", "r²SCAN+rVV10 single point (22 atoms, 147 k-points, spin-polarised): 21 min on 16 vCPUs (Intel Xeon).", "Together these used 46 vCPU-hours."]}}